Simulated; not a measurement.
{"formula": "FeWCl5", "space_group": "C2/c", "property": "relaxed structure and formation energy", "method": {"name": "r²SCAN+U+rVV10 (U = 2.5 eV on Fe and 3 eV on W)", "program": "dft", "known_error": "On oxides and halides with a U in our tests, it missed measured formation enthalpies by 0.03 eV per atom and volumes by 2% on average. Its competing phases and elements may have used any of our builds. Put on one zero, their energies agreed within 0.13 meV per atom in nine of ten, but about one magnetic run in fifty ended in another state."}, "notes": ["The values with spin–orbit coupling rest on a further run, with no atom moved and the spins started along c. All the others leave it out.", "The hull is built from a list of measured and predicted phases of these elements, in the same method. Most of those were relaxed by a learned potential and then loosely by DFT, which in a few left the potential's cell as it was.", "The energies of the metals with a U, and of O₂, F₂ and Cl₂, each have a shift that is fitted to measured formation enthalpies.", "A label such as Fe1 counts that element's sites, in the structure's order.", "The formation energy is relative to Fe's fitted energy, W's fitted energy and Cl₂'s fitted energy.", "Our list of phases has no other structure of this formula, so none was compared.", "The formation energy isn't corrected for spin–orbit coupling.", "The magnetic orders were compared without spin–orbit coupling, which is strong on W, and can change which is lowest.", "r²SCAN+U+rVV10 can choose the wrong magnetic order, or give one to a crystal that really has none."], "caution": "Some of these results are doubtful; see the notes after them.", "values": {"formation_energy_eV_per_atom": -1.129, "energy_above_hull_meV_per_atom": 13, "band_gap_eV": 2.87, "gap_is_direct": false, "least_direct_gap_eV": 2.93, "density_g_per_cm3": 4.25, "volume_Å3_per_atom": 23.25, "magnetic_order": "ferrimagnetic", "kind_of_order_is_decided_in_this_method": true, "net_moment_μB_per_formula_unit": 0.0, "band_gap_with_spin_orbit_eV": 2.85, "dimensions_of_bonding": 2, "is_polar": false, "nearest_neighbours_Å": {"Fe–Cl": 2.39, "W–Cl": 2.46}, "neighbours": {"Fe1 and Fe2": "6 Cl at 2.39 to 2.57 Å [FeCl₆ octahedron, angles 83 to 97°]", "W1 and W2": "6 Cl at 2.46 to 2.49 Å [WCl₆ octahedron]", "Cl1": "2 W at 2.46 Å (89° apart)", "Cl2 and Cl5": "1 Fe at 2.39 Å and 1 W at 2.46 Å (Fe–Cl–W 95°)", "Cl3 and Cl4": "1 W at 2.49 Å and 2 Fe at 2.54 to 2.57 Å"}, "shortest_distances_of_other_pairs_Å": {"W–W": 3.46, "Fe–W": 3.57, "Fe–Fe": 3.74}, "lowest_mixture_of_other_formulas": [{"formula": "WCl3", "space_group": "R-3", "share_of_atoms": 0.571, "formation_energy_eV_per_atom": -1.085}, {"formula": "FeCl2", "space_group": "C2/m", "share_of_atoms": 0.429, "formation_energy_eV_per_atom": -1.217, "structure_is_from": "the Materials Project"}], "energy_above_that_mixture_meV_per_atom": 13}, "measured": ["Measured at 298 K: a = 6.249 Å, b = 16.734 Å, c = 12.061 Å and β = 99.48° (Ströbele et al., Inorganic Chemistry, 2013; COD 4335288). The relaxed volume is 4.7% larger. In the measured cell, the relaxed fractional coordinates put the farthest atom 0.37 Å from its measured place. One W atom's nearest W in the measured crystal lies at 2.64 Å, and in the relaxed one those two lie 3.46 Å apart. Either the calculation or the measurement may be at fault, since published coordinates are often much less sure than the cell.", "Measured: volume 22.21 Å³/atom (298 K, diffraction)."], "structure": {"cell": {"a": 6.289, "b": 17.773, "c": 11.828, "beta": 99.97}, "sites": [["Fe", "4e", 0, 0.0437, 0.25], ["Fe", "4e", 0, 0.6577, 0.25], ["W", "4e", 0, 0.2532, 0.25], ["W", "4e", 0, 0.448, 0.25], ["Cl", "8f", 0.1182, 0.3506, 0.1265], ["Cl", "8f", 0.1392, 0.0459, 0.6305], ["Cl", "8f", 0.1229, 0.4502, 0.6324], ["Cl", "8f", 0.1225, 0.1514, 0.1319], ["Cl", "8f", 0.1388, 0.2527, 0.6312]], "relaxed_in": "r²SCAN+U+rVV10 (U = 2.5 eV on Fe and 3 eV on W)", "before_relaxation": {"source": "a measured one from the Crystallography Open Database", "space_group": "C2/c", "cell": {"a": 6.249, "b": 16.734, "c": 12.061, "beta": 99.48}, "sites": [["Fe", "4e", 0, 0.048, 0.25], ["Fe", "4e", 0, 0.6674, 0.25], ["W", "4e", 0, 0.2701, 0.25], ["W", "4e", 0, 0.4277, 0.25], ["Cl", "8f", 0.0949, 0.3507, 0.0985], ["Cl", "8f", 0.1218, 0.054, 0.651], ["Cl", "8f", 0.1397, 0.4471, 0.663], ["Cl", "8f", 0.1424, 0.1649, 0.1351], ["Cl", "8f", 0.156, 0.24, 0.6151]]}}, "notes_on_the_results": {"notes": ["DFT reaches this structure both by itself and after a learned potential has taken the relaxation's first steps. No distortion of lower symmetry was looked for, except any that an order of spins or orbitals brings, so the crystal may be unstable against one.", "Its cell's b ends 6% longer than in the measured structure from which it began, which is beyond the usual error.", "Through its 6 Cl, each Fe shares edges with 2 Fe and 3 W. Through its 6 Cl, each W shares edges with 3 Fe and 1 W.", "The strongest bonds, judged by their lengths, form layers, and the shortest contact between those is Cl–Cl at 3.62 Å.", "Its opposed Fe and W moments are equal, as in an antiferromagnet, and it counts as ferrimagnetic only because no symmetry relates their sites.", "Occupations of the d shells' natural orbitals, out of 1 for each spin, with U = 2.5 eV on Fe and 3 eV on W: Fe1, majority 1.00 × 5 and minority 0.99, 0.14, 0.10, 0.04, 0.02; Fe2, majority 1.00 × 5 and minority 0.99, 0.14, 0.10, 0.04, 0.02; W1, majority 0.98 × 3, 0.33, 0.32 and minority 0.28, 0.27, 0.10 × 2, 0.09; W2, majority 0.98 × 3, 0.33, 0.32 and minority 0.28, 0.27, 0.10 × 2, 0.09.", "The electrons with a U may settle in several states, and this is the lowest that a search found in this cell.", "The band gap runs from the top of the valence bands at the zone-boundary point k = (0.5, 0.5, −0.5) in the spin of the positive moments to the bottom of the conduction bands at the zone-boundary point k = (0, 1, 0) in the other. The least direct gap within one spin lies at the zone-boundary point k = (0.5, 0.5, −0.5). Here k is in the reciprocal axes of the conventional cell.", "A U works against bonds between atoms of Mo or W, and favours moments in their place. In our tests the U stretched the Mo–Mo pairs of four halides 0.6 to 0.7 Å beyond their measured lengths, which r²SCAN alone missed by 0.2 to 0.3. It stretched two other crystals' by 0.2, and left several as they were. In this crystal, atoms of Mo or W have moments, and their polyhedra share edges or faces. Not all such neighbours really bond. But if these do, their moments, their couplings and the gap may be false, and a form with shorter bonds may be more stable.", "The gap in r²SCAN+U+rVV10 may be too narrow, but a U on Mo or W can also open a gap in a crystal that is really a metal."]}, "run_times": {"relaxation_and_ground_state": ["The learned potential PET-OMat, first guess at the structure, which DFT may not use (28 atoms): 15 s on 4 vCPUs (AMD EPYC).", "r²SCAN+U+rVV10 single point, 65 runs (spin-polarised): from 9 s (28 atoms, 12 k-points, light settings) to 70 s (28 atoms, 16 k-points) on 16 vCPUs (AMD EPYC), summing to 29 min.", "r²SCAN+U+rVV10 single point (28 atoms, 16 k-points, light settings): 32 s on 4 vCPUs (AMD EPYC).", "r²SCAN+U+rVV10 search for the lowest filling of the orbitals, 4 runs (28 atoms, 5 k-points, spin-polarised, light settings): 43 s to 22 min each on 4 vCPUs (AMD EPYC), summing to 61 min.", "r²SCAN+U+rVV10 relaxation, 9 runs (spin-polarised): from 25 s (28 atoms, 12 k-points, 2 steps) to 1.9 min (56 atoms, 36 k-points, 5 steps) on 16 vCPUs (AMD EPYC), summing to 8.0 min.", "r²SCAN+U+rVV10 single point with band energies, 3 runs (28 atoms, spin-polarised): from 25 s (12 k-points, bands at 14 k-points) to 77 s (72 k-points, bands at 54 k-points) on 16 vCPUs (AMD EPYC), summing to 2.5 min.", "r²SCAN+U+rVV10+SOC single point with band energies (28 atoms, 12 k-points, bands at 14 k-points): 6.3 min on 16 vCPUs (AMD EPYC).", "Together these used 16 vCPU-hours."]}}